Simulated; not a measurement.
{"fragment": "Al(CH3CH(CH2)CH3)2(dmap)", "formula": "AlC13H30NO", "abbreviations": {"CH3CH(CH2)CH3": "isobutyl, C4H9", "dmap": "1-dimethylamino-2-propoxide, C5H12NO"}, "face": "θ-CuAl₂(101)", "about": "Part of a network of reactions for the thermal atomic layer deposition of CuAl2 on itself. The slab was cut from the crystal at rev-vdW-DF2's lattice (a = 6.044, c = 4.870 Å), and is 6.3 Å thick, with its lowest 42% of atoms held and Al and Cu outermost. In rev-vdW-DF2 its surface energy is 20% above that of the lowest face that was tried, (001), at chemical potentials midway between those of the film's equilibria with its two neighbouring solids. In rev-vdW-DF2's tests of this slab with Cl, CO and an adatom, a finer k-mesh than the energies' moved an energy of adsorption by up to 0.03 eV (2.5%), a wider cell (where the site was the same) by 0.01 eV (1.1%), and more held layers by 0.11 eV (10.4%), where the percentages are of those energies' mean size. By rev-vdW-DF2's static energies this ending would take up more Al even at the film's Al-poor limit, so a lone fragment here binds to a face that would probably be partly covered. The film is taken to be this form of the crystal, though it may grow in another, or be amorphous.", "method": "Plane-wave PAW DFT. rev-vdW-DF2 made the structures and vibrations, from starts that learned potentials proposed, and r²SCAN+rVV10, optB88-vdW and RPBE are single points on those structures. optB88-vdW is close kin to rev-vdW-DF2, so their agreement shows little, and RPBE has no dispersion, so it binds large fragments too weakly. A star marks what is adsorbed. Each fragment is alone in its cell on a clean face, where a film that grows is crowded and rough. Energies are electronic, with no zero-point energy unless they say so. The slab is Al64Cu32, with its lowest 40 atoms held, in a cell of 1.88 nm² by 25 Å, with a dipole correction. Its k-mesh is 2×2 shifted for structures and 2×2 shifted for energies, which are extrapolated from a Gaussian smearing of 0.2 eV. Each energy had a search for lower electronic states. rev-vdW-DF2's also tested for a magnet, and the other methods have spin only where it found one. Free molecules and solids were relaxed in rev-vdW-DF2 too, in cells and meshes of their own, and each method has one cutoff for them and the slab. Atoms count as bonded within 1.22 times the sum of their covalent radii plus 0.1 Å, and hollows of different stacking aren't told apart. Wavenumbers are with the slab held still, so by the reduced mass the stretch of a bond to one of its atoms is too low, by up to about half where that atom is much the lighter.", "search": "The learned potential PET-MAD relaxed 112 starts, which were made by docking it at random sites. It then tried 96 changes to the lowest. Another learned potential relaxed 144 more starts. DFT relaxed 4 of the proposed structures.", "known_errors": ["Against 9 binding energies of H, O and small molecules on Ru, Rh and Ir, derived from measurements, the mean absolute error was 0.33 eV (29% of the mean size) in rev-vdW-DF2, 0.49 (43%) in r²SCAN+rVV10, 0.33 (29%) in optB88-vdW and 0.29 (25%) in RPBE. In rev-vdW-DF2, all of them were too strong. RPBE's error is mostly that of NH₃ and two alkanes, which it binds too weakly or not at all. In rev-vdW-DF2, 7 differences between them of over 0.2 eV (0.61 on average) were 25% off, and 100% had the right sign. So rev-vdW-DF2 missed our pass mark (0.2 eV and 25%, with differences under 50% off and 85% right in sign). Trends between faces are barely tested. No measured case had a halogen, a precursor or a large ligand, or was on Mo or a compound.", "In all 26 whole reactions that were checked against tabulated enthalpies (of metal halides, carbonyls and RuO₄), all four methods put the way from the gaseous precursor to the film too far uphill, by a mean 1.6 to 1.9 eV a molecule (47% to 57% of the mean size). Their spread doesn't show this error, and how it's shared among the steps is unknown.", "A random 75 early fragments were searched again, about three times as hard and from another seed. In rev-vdW-DF2 that found a state over 0.1 eV lower (3% of a mean formation energy) in 6 of them, by at most 0.8 eV. The larger ones among them had had about 50 to 65 starts on PET-MAD, where later ones have 112."], "first_starts_that_became_something_else_on_PET-MAD": {"Al(CH3CH(CH2)CH3)(dmap)* + CH3CH(CH2)CH3*": 14, "Al(dmap)* + 2 CH3CH(CH2)CH3*": 1}, "adsorption_energy_eV": {"reaction": "Al(CH3CH(CH2)CH3)2(dmap)(g) → Al(CH3CH(CH2)CH3)2(dmap)*", "rev-vdW-DF2": -1.69, "r²SCAN+rVV10": -1.9, "optB88-vdW": -1.91, "RPBE": 0.07, "range": "1.98 eV, 142% of their mean size (0.22 eV without RPBE)", "signs": "differ, but only by RPBE's"}, "formation_energy_eV": {"reaction": "Al(solid) + 13 CH4(g) + H2O(g) + NH3(g) → Al(CH3CH(CH2)CH3)2(dmap)* + 13.5 H2(g)", "rev-vdW-DF2": 6.39, "r²SCAN+rVV10": 7.3, "optB88-vdW": 5.82, "RPBE": 11.01, "range": "5.19 eV, 68% of their mean size (1.48 eV without RPBE)", "signs": "agree"}, "desorption": {"about": "Whole, by detailed balance with an ideal gas, assuming that every collision sticks with no barrier, on 15 sites a nm². It may react sooner. The adsorbate's atoms vibrate harmonically on a rigid slab, with imaginary modes and those under 50 cm⁻¹ raised to that, which understates the entropy of what is loosely bound.", "°C": [200, 300, 400], "rev-vdW-DF2_zero_point_change_on_adsorbing_eV": 0.03, "free_energy_of_adsorption_at_10_Pa_eV": {"rev-vdW-DF2": [-0.17, 0.13, 0.43], "r²SCAN+rVV10": [-0.38, -0.07, 0.23], "optB88-vdW": [-0.39, -0.09, 0.21]}, "log10_rate_constant_per_s": {"rev-vdW-DF2": [1.9, 4.8, 6.9], "r²SCAN+rVV10": [-0.3, 3.0, 5.3], "optB88-vdW": [-0.5, 2.9, 5.2], "range": [2.4, 1.9, 1.7]}, "unbound_at_this_structure_or_too_weakly_bound_for_a_rate_in": ["RPBE"]}, "in_rev-vdW-DF2": {"bonded": "O to 1 Al", "bonds_to_the_slab_Å": {"O34–Al(s)": [1.9]}, "own_bonds_Å": {"Al1–C2": 1.99, "C2–C5": 1.55, "C5–C7": 1.53, "C5–C11": 1.53, "Al1–C15": 1.98, "C15–C18": 1.54, "C18–C20": 1.53, "C18–C24": 1.53, "C28–C32": 1.52, "Al1–O34": 1.88, "C32–O34": 1.47, "C32–C35": 1.54, "Al1–N38": 2.06, "C35–N38": 1.49, "N38–C39": 1.49, "N38–C43": 1.48}, "bader_charge_e": -0.25, "bader_charges_e": {"Al1": 2.33, "C2": -0.67, "C5": 0.08, "C7": 0.01, "C11": 0.02, "C15": -0.7, "C18": 0.09, "C20": 0.02, "C24": 0.02, "C28": 0.01, "C32": 0.41, "O34": -1.42, "C35": 0.28, "N38": -1.11, "C39": 0.28, "C43": 0.3}, "work_function_eV": {"clean": 4.58, "with_it": 3.42}, "largest_move_of_a_slab_atom_Å": 0.13, "wavenumbers_cm-1": "18 34 41 50 58 59 65 75 78 79 107 126 130 143 157 161 176 202 218 237 238 241 247 248 263 274 286 299 317 348 364 379 384 401 418 421 425 476 477 524 594 629 652 681 689 790 800 806 826 897 898 903 911 927 931 937 940 984 991 1001 1004 1018 1044 1048 1071 1083 1112 1142 1144 1161 1164 1166 1171 1185 1188 1226 1264 1293 1299 1301 1303 1309 1329 1345 1346 1348 1354 1363 1365 1380 1388 1392 1416 1420 1422 1424 1427 1432 1433 1434 1435 1444 1446 1448 1450 1453 1456 1459 2838 2842 2856 2868 2890 2905 2908 2913 2919 2920 2923 2929 2929 2930 2933 2969 2972 2979 2981 2986 2988 2990 2993 2994 2997 3013 3014 3019 3045 3047", "poses_and_their_eV_above_it_on_the_structures_mesh": [["O to 1 Al", 0.0], ["O to 1 Al", 0.12], ["O to 1 Al", 0.14]], "structure_Å": "Al1 0.00 0.00 3.28; C2 -1.67 0.22 4.33; H3 -1.95 -0.75 4.78; H4 -1.53 0.91 5.18; C5 -2.87 0.73 3.49; H6 -2.90 0.19 2.52; C7 -2.71 2.22 3.18; H8 -3.55 2.59 2.56; H9 -2.70 2.81 4.11; H10 -1.78 2.43 2.63; C11 -4.21 0.47 4.19; H12 -4.25 1.00 5.16; H13 -4.36 -0.60 4.38; H14 -5.05 0.82 3.57; C15 1.31 1.43 2.88; H16 2.02 1.07 2.11; H17 0.76 2.25 2.39; C18 2.12 2.03 4.05; H19 2.76 1.23 4.50; C20 3.07 3.12 3.55; H21 3.75 2.74 2.77; H22 2.50 3.95 3.11; H23 3.69 3.53 4.37; C24 1.22 2.58 5.16; H25 0.59 1.80 5.62; H26 1.81 3.05 5.96; H27 0.54 3.34 4.75; C28 -1.98 -3.05 2.63; H29 -2.07 -4.07 3.03; H30 -2.42 -3.05 1.62; H31 -2.56 -2.36 3.27; C32 -0.52 -2.64 2.58; H33 0.03 -3.34 1.91; O34 -0.35 -1.31 1.98; C35 0.12 -2.66 3.98; H36 -0.66 -2.56 4.75; H37 0.64 -3.62 4.15; N38 1.07 -1.53 4.16; C39 2.33 -1.79 3.41; H40 3.00 -0.93 3.52; H41 2.12 -1.93 2.35; H42 2.82 -2.69 3.81; C43 1.36 -1.33 5.60; H44 2.06 -0.50 5.71; H45 1.81 -2.24 6.03; H46 0.43 -1.09 6.13; Al(s) -0.39 -1.07 0.09"}, "run_times": ["a search for a fragment's poses with the learned potential PET-MAD (142 atoms): 1,467 s on 16 vCPUs (AMD EPYC).", "relaxations with a learned potential, and not DFT (142 atoms): 46 s on one shared H100.", "rev-vdW-DF2 relaxation of a slab, 5 runs (96 to 142 atoms): 142 to 666 s each on 16 vCPUs (AMD EPYC, Intel Xeon).", "rev-vdW-DF2 single point on a slab, with a search for lower electronic states, 3 runs (96 to 142 atoms): 40 to 330 s each on 16 vCPUs (Intel Xeon).", "r²SCAN+rVV10 single point on a slab, with a search for lower electronic states, 2 runs (96 to 142 atoms): 116 to 136 s each on 16 vCPUs (AMD EPYC, Intel Xeon).", "optB88-vdW single point on a slab, with a search for lower electronic states, 2 runs (96 to 142 atoms): 31 to 75 s each on 16 vCPUs (AMD EPYC, Intel Xeon).", "RPBE single point on a slab, with a search for lower electronic states, 2 runs (96 to 142 atoms): 27 to 37 s each on 16 vCPUs (AMD EPYC).", "rev-vdW-DF2 force constants of an adsorbate by finite differences in the DFT code, 8 runs (142 atoms): 788 to 1,435 s each on 16 vCPUs (AMD EPYC, Intel Xeon)."]}